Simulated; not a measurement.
{"material": "amorphous AlBN₂ on InGaAs₂", "family": "amorphous insulators on silicon, germanium and other cubic channels", "design": {"channel": "InGaAs2", "host": "B", "guest": "Al", "share": 0.5, "nitrogen": 1}, "what": "one periodic stack of amorphous AlBN₂ and InGaAs₂(001), with two interfaces", "formula": "Al53Ga24In24As40B53N114", "method": "A stack is periodic, with two abrupt interfaces on InGaAs₂(001), and has no native oxide, interlayer, hydrogen or fixed charge. Both of the channel's faces end in Ga and In. The insulator has just enough extra anions to take the electrons of the faces' cut bonds. The channel is an unstrained, ordered cell of eight atoms, and not a random alloy. The insulator was melted and quenched between the faces by the learned potential PET-MAD, with every mass set to 25 u, under restraints that keep the channel whole, its back bonds free of anions, the anions apart and the film unpolarised. Then r²SCAN relaxed it for up to about eight steps at one k-point, with the channel's inner planes held, and lined up the two sides by the potentials at their atoms. The insulator's edges are medians over 6 cells of the glass alone, which PET-MAD quenched and r²SCAN relaxed. They are from PBE0 with 1/ε∞ of exact exchange, in one snapshot of PET-MAD's zero-point and 300 K vibrations. The channel's edges are HSE06's at r²SCAN's lattice, with the valence edge raised as spin–orbit coupling raises r²SCAN's. The code is our DFT code, but for the channel's lattice and spin–orbit shift and the glass's ε∞, which are VASP's.", "check_against_measurements": {"summary": "This method failed its check, against internal photoemission from one group on 12 channels and photoemission from seven groups on silicon. Between channels, a change in the insulator's conduction edge over the channel's valence edge was 0.68 eV off (root mean square), where 0.5 was allowed and predicting no change gives 0.70. A change of insulator was 0.69 eV off for electrons, against 0.64, and 0.87 for holes, against 0.92. Without silica, both were about twice as far off as predicting no change. Against internal photoemission, the conduction edges of insulators other than silica lay 0.5 eV too low on silicon, on average, and 0.5 eV too high on germanium. Barriers for holes were 0.7 eV too high on average, and Al₂O₃'s and HfO₂'s on silicon 0.9 to 2.3 eV too high. Nine of the alloy channels weren't compared, SiGe among them. The channel's gap, which the barrier for electrons subtracts, is unchecked, as are the density, the permittivity and the bonds.", "properties": {}}, "caveats": ["The potential feels no long-range field, and it sets where the ions near the interface end up, and so the interface's dipole. Melting eight pairs again in r²SCAN moved their mean barriers by up to 0.7 eV, and the standard errors leave that out.", "A stack has a gap if r²SCAN gives it over 0.3 eV at its one k-point. The others are averaged in, and the mean is unsound if they are the majority.", "By our own rule, a cell is partly crystallised if its cations' strongest Bragg peak is over half a perfect crystal's. Glassy ones have 0.15 to 0.4 of it, and some lie between.", "The hybrid's gaps of these glasses can miss those of real films by about 2 eV either way. Silica's is 9.9 eV against a measured 8.9 (Afanas'ev and Stesmans, 2000)."], "this_stack": {"electron_barrier_ev": null, "hole_barrier_ev": null, "r2scan_gap_at_one_k_point_ev": 0.209}, "mean_of_all_stacks": {"electron_barrier_ev": null, "hole_barrier_ev": null, "percent_with_a_gap": 40.0}, "partly_crystallised": false, "strongest_bragg_peak_of_the_cations": 0.103, "mean_atom_of_the_channel_faces": {"bonds_to_insulator_anions": 1.938, "bonds_to_insulator_cations": 0.375, "bonds_along_the_face": 0.0, "share_with_under_four_bonds": 0.125}, "largest_force_left_ev_angstrom": 0.755, "quench_ps": 13.8, "structure_from_learned_potential": {"lattice_angstrom": [[11.782, 0.0, 0.0], [0.0, 11.782, 0.0], [0.0, 0.0, 35.043]], "sites_fractional": [["Ga", 0.9553, 0.0104, 0.4179], ["In", 0.2606, 0.31, 0.419], ["Ga", 0.9714, 0.5163, 0.4143], ["In", 0.2701, 0.7801, 0.4239], ["Ga", 0.484, 0.9881, 0.4281], ["In", 0.783, 0.2884, 0.4181], ["Ga", 0.5092, 0.5164, 0.4166], ["In", 0.7899, 0.8387, 0.4239], ["As", 0.101, 0.3884, 0.3755], ["As", 0.3889, 0.1422, 0.3853], ["As", 0.1082, 0.8839, 0.3827], ["As", 0.3898, 0.6444, 0.377], ["As", 0.627, 0.3872, 0.377], ["As", 0.8745, 0.1397, 0.3719], ["As", 0.6066, 0.88, 0.3811], ["As", 0.8691, 0.6574, 0.379], ["Ga", 0.0044, 0.2528, 0.3337], ["In", 0.2551, 0.0081, 0.3415], ["Ga", 0.0052, 0.7572, 0.3375], ["In", 0.2559, 0.5089, 0.3369], ["Ga", 0.5037, 0.2544, 0.339], ["In", 0.7408, 0.9983, 0.3356], ["Ga", 0.5044, 0.7557, 0.3348], ["In", 0.7584, 0.5113, 0.3358], ["As", 0.1151, 0.125, 0.2942], ["As", 0.385, 0.375, 0.2942], ["As", 0.1151, 0.625, 0.2942], ["As", 0.385, 0.875, 0.2942], ["As", 0.6151, 0.125, 0.2942], ["As", 0.885, 0.375, 0.2942], ["As", 0.6151, 0.625, 0.2942], ["As", 0.885, 0.875, 0.2942], ["Ga", 0.0, 0.0, 0.2522], ["In", 0.25, 0.25, 0.2522], ["Ga", 0.0, 0.5, 0.2522], ["In", 0.25, 0.75, 0.2522], ["Ga", 0.5, 0.0, 0.2522], ["In", 0.75, 0.25, 0.2522], ["Ga", 0.5, 0.5, 0.2522], ["In", 0.75, 0.75, 0.2522], ["As", 0.1151, 0.375, 0.2101], ["As", 0.385, 0.125, 0.2101], ["As", 0.1151, 0.875, 0.2101], ["As", 0.385, 0.625, 0.2101], ["As", 0.6151, 0.375, 0.2101], ["As", 0.885, 0.125, 0.2101], ["As", 0.6151, 0.875, 0.2101], ["As", 0.885, 0.625, 0.2101], ["Ga", 0.0, 0.25, 0.1681], ["In", 0.25, 0.0, 0.1681], ["Ga", 0.0, 0.75, 0.1681], ["In", 0.25, 0.5, 0.1681], ["Ga", 0.5, 0.25, 0.1681], ["In", 0.75, 0.0, 0.1681], ["Ga", 0.5, 0.75, 0.1681], ["In", 0.75, 0.5, 0.1681], ["As", 0.1151, 0.125, 0.1261], ["As", 0.385, 0.375, 0.1261], ["As", 0.1151, 0.625, 0.1261], ["As", 0.385, 0.875, 0.1261], ["As", 0.6151, 0.125, 0.1261], ["As", 0.885, 0.375, 0.1261], ["As", 0.6151, 0.625, 0.1261], ["As", 0.885, 0.875, 0.1261], ["Ga", 0.9997, 0.0017, 0.0864], ["In", 0.2431, 0.2535, 0.081], ["Ga", 0.9982, 0.5001, 0.084], ["In", 0.2555, 0.7459, 0.084], ["Ga", 0.4904, 0.0129, 0.0876], ["In", 0.753, 0.2532, 0.0815], ["Ga", 0.4997, 0.5008, 0.0835], ["In", 0.7506, 0.7499, 0.0827], ["As", 0.0945, 0.3743, 0.0379], ["As", 0.3777, 0.1162, 0.0428], ["As", 0.1133, 0.874, 0.0459], ["As", 0.3931, 0.6289, 0.039], ["As", 0.6207, 0.3887, 0.037], ["As", 0.8994, 0.1249, 0.0405], ["As", 0.6162, 0.9045, 0.0477], ["As", 0.8768, 0.6086, 0.0409], ["Ga", 0.0368, 0.1947, 0.9919], ["In", 0.2274, 0.9873, 0.9953], ["Ga", 0.9829, 0.7577, 0.0088], ["In", 0.2395, 0.4977, 0.0021], ["Ga", 0.4785, 0.2712, 0.006], ["In", 0.7493, 0.0185, 0.0007], ["Ga", 0.5264, 0.7741, 0.0051], ["In", 0.7195, 0.5311, 0.9866], ["B", 0.5137, 0.5664, 0.7516], ["N", 0.7864, 0.5475, 0.9331], ["Al", 0.5364, 0.5379, 0.6889], ["B", 0.1753, 0.5738, 0.9102], ["B", 0.7444, 0.2573, 0.7952], ["Al", 0.5199, 0.7987, 0.5648], ["Al", 0.5709, 0.134, 0.8448], ["N", 0.8625, 0.9002, 0.8443], ["B", 0.9567, 0.5134, 0.5395], ["B", 0.5629, 0.361, 0.7716], ["Al", 0.712, 0.2303, 0.9069], ["N", 0.9083, 0.9177, 0.9154], ["N", 0.0045, 0.9958, 0.5219], ["N", 0.5473, 0.4513, 0.7405], ["B", 0.8836, 0.4167, 0.6307], ["B", 0.6305, 0.1491, 0.7731], ["Al", 0.6573, 0.7137, 0.6929], ["N", 0.4261, 0.1176, 0.6162], ["N", 0.3016, 0.7289, 0.848], ["N", 0.2807, 0.6726, 0.4688], ["N", 0.1708, 0.1976, 0.7485], ["Al", 0.7903, 0.3741, 0.4962], ["B", 0.8961, 0.8507, 0.8818], ["B", 0.6157, 0.7169, 0.8729], ["N", 0.412, 0.4028, 0.4321], ["B", 0.2456, 0.6055, 0.7142], ["N", 0.341, 0.9407, 0.446], ["B", 0.8378, 0.466, 0.9077], ["N", 0.2516, 0.3983, 0.478], ["N", 0.4827, 0.3627, 0.8015], ["N", 0.5679, 0.2288, 0.686], ["Al", 0.4842, 0.3375, 0.7075], ["N", 0.4439, 0.4363, 0.6675], ["N", 0.1694, 0.928, 0.7403], ["N", 0.785, 0.6905, 0.7181], ["Al", 0.1586, 0.7705, 0.9306], ["Al", 0.3148, 0.0303, 0.9025], ["N", 0.1167, 0.3251, 0.6701], ["N", 0.1845, 0.1543, 0.9829], ["Al", 0.9798, 0.8799, 0.8077], ["Al", 0.5553, 0.8855, 0.8855], ["Al", 0.4764, 0.9847, 0.5235], ["Al", 0.4229, 0.7585, 0.745], ["N", 0.4183, 0.5539, 0.8675], ["N", 0.1942, 0.9059, 0.6548], ["Al", 0.1442, 0.657, 0.5628], ["N", 0.011, 0.0842, 0.6892], ["N", 0.8023, 0.0552, 0.5102], ["N", 0.6153, 0.2954, 0.6067], ["Al", 0.9904, 0.2475, 0.6855], ["B", 0.984, 0.6319, 0.8871], ["N", 0.1721, 0.1592, 0.6234], ["N", 0.8989, 0.5479, 0.7574], ["B", 0.626, 0.6904, 0.4671], ["B", 0.2891, 0.8863, 0.5533], ["Al", 0.8687, 0.0107, 0.6823], ["N", 0.2914, 0.6676, 0.7431], ["B", 0.6104, 0.6248, 0.6179], ["N", 0.4455, 0.4014, 0.505], ["Al", 0.1094, 0.9514, 0.5568], ["N", 0.3502, 0.3689, 0.9793], ["N", 0.7011, 0.1417, 0.8085], ["N", 0.8426, 0.9492, 0.635], ["Al", 0.283, 0.3936, 0.6769], ["N", 0.2132, 0.5347, 0.6878], ["N", 0.3008, 0.0012, 0.8504], ["B", 0.7511, 0.7766, 0.9825], ["B", 0.157, 0.8726, 0.7723], ["N", 0.8413, 0.8487, 0.981], ["N", 0.9641, 0.1716, 0.9427], ["Al", 0.1011, 0.029, 0.643], ["Al", 0.793, 0.7953, 0.7539], ["B", 0.3859, 0.8837, 0.9413], ["Al", 0.6862, 0.4278, 0.5805], ["B", 0.4064, 0.2805, 0.819], ["N", 0.061, 0.5965, 0.802], ["N", 0.0205, 0.3042, 0.884], ["B", 0.4704, 0.0045, 0.6284], ["Al", 0.1361, 0.8114, 0.6187], ["N", 0.2561, 0.5307, 0.7983], ["Al", 0.5774, 0.9232, 0.7967], ["B", 0.8852, 0.9903, 0.5317], ["N", 0.4612, 0.5334, 0.9413], ["Al", 0.577, 0.6864, 0.8124], ["Al", 0.3093, 0.8651, 0.824], ["Al", 0.8582, 0.0671, 0.9206], ["B", 0.8553, 0.3794, 0.6945], ["Al", 0.5687, 0.1504, 0.5892], ["B", 0.9056, 0.9326, 0.6006], ["B", 0.1681, 0.2733, 0.6369], ["B", 0.4997, 0.8988, 0.6842], ["N", 0.4325, 0.156, 0.8184], ["N", 0.315, 0.2767, 0.5614], ["N", 0.3188, 0.1897, 0.9085], ["Al", 0.3454, 0.6885, 0.5156], ["Al", 0.4246, 0.9976, 0.7458], ["Al", 0.4457, 0.2691, 0.5315], ["N", 0.5701, 0.5285, 0.5966], ["B", 0.9561, 0.6285, 0.7819], ["N", 0.6714, 0.7989, 0.7898], ["N", 0.8386, 0.9323, 0.5649], ["Al", 0.0811, 0.0619, 0.7381], ["N", 0.5842, 0.5868, 0.4611], ["N", 0.6851, 0.4328, 0.5287], ["Al", 0.2727, 0.332, 0.8863], ["N", 0.7415, 0.0982, 0.6659], ["N", 0.6486, 0.596, 0.6575], ["N", 0.4243, 0.7939, 0.9647], ["N", 0.9879, 0.6, 0.5617], ["B", 0.0387, 0.0467, 0.4861], ["Al", 0.7643, 0.6661, 0.9022], ["B", 0.3247, 0.6022, 0.7766], ["N", 0.8171, 0.9413, 0.7292], ["Al", 0.1589, 0.6799, 0.8342], ["N", 0.3389, 0.2796, 0.7077], ["N", 0.6096, 0.9805, 0.8468], ["B", 0.3119, 0.3681, 0.5903], ["N", 0.6248, 0.9079, 0.5386], ["B", 0.4031, 0.6771, 0.8599], ["Al", 0.7671, 0.0301, 0.8425], ["Al", 0.1887, 0.5508, 0.4787], ["N", 0.6812, 0.0386, 0.5962], ["N", 0.0432, 0.5349, 0.4619], ["N", 0.5714, 0.9912, 0.4773], ["B", 0.9989, 0.2382, 0.9144], ["N", 0.3905, 0.4589, 0.582], ["N", 0.0298, 0.9354, 0.6031], ["N", 0.14, 0.837, 0.8088], ["N", 0.9326, 0.4289, 0.5157], ["N", 0.8997, 0.7224, 0.8801], ["Al", 0.2966, 0.4279, 0.5293], ["N", 0.689, 0.6453, 0.8492], ["N", 0.7144, 0.0927, 0.9456], ["B", 0.7486, 0.0259, 0.6305], ["N", 0.6695, 0.7925, 0.4749], ["N", 0.0291, 0.7917, 0.9584], ["Al", 0.6585, 0.1139, 0.5009], ["B", 0.7483, 0.521, 0.6565], ["N", 0.8151, 0.1402, 0.8759], ["Al", 0.3789, 0.4664, 0.824], ["B", 0.5653, 0.8252, 0.6294], ["N", 0.1652, 0.4543, 0.8997], ["Al", 0.5628, 0.5118, 0.5086], ["B", 0.4115, 0.4227, 0.9485], ["N", 0.313, 0.3288, 0.8376], ["B", 0.2465, 0.9931, 0.4593], ["N", 0.9844, 0.4793, 0.6236], ["N", 0.9541, 0.5101, 0.8912], ["N", 0.2616, 0.905, 0.9342], ["N", 0.5028, 0.0141, 0.6697], ["N", 0.1084, 0.647, 0.6165], ["B", 0.957, 0.4623, 0.4756], ["N", 0.5297, 0.655, 0.7234], ["N", 0.4546, 0.6088, 0.7863], ["N", 0.23, 0.5689, 0.5323], ["B", 0.3579, 0.0832, 0.8334], ["N", 0.9102, 0.3198, 0.7237], ["B", 0.0107, 0.5804, 0.6024], ["Al", 0.1219, 0.4857, 0.6466], ["Al", 0.3058, 0.2204, 0.9613], ["Al", 0.6193, 0.0855, 0.6984], ["B", 0.2756, 0.1885, 0.725], ["B", 0.1376, 0.2977, 0.7643], ["N", 0.2404, 0.3718, 0.623], ["N", 0.5047, 0.7517, 0.8573], ["B", 0.0479, 0.427, 0.8909], ["Al", 0.5585, 0.0864, 0.9353], ["N", 0.3923, 0.8444, 0.5342], ["N", 0.7923, 0.3588, 0.8971], ["Al", 0.8725, 0.2852, 0.8581], ["N", 0.9535, 0.1059, 0.4626], ["N", 0.5313, 0.1422, 0.5354], ["B", 0.4522, 0.2434, 0.9143], ["B", 0.9307, 0.8536, 0.9498], ["N", 0.9744, 0.0151, 0.7772], ["N", 0.1501, 0.0316, 0.4709], ["N", 0.8425, 0.3154, 0.807], ["N", 0.4775, 0.6244, 0.5399], ["Al", 0.4995, 0.4045, 0.62], ["B", 0.4711, 0.5465, 0.5716], ["N", 0.5773, 0.0517, 0.7535], ["N", 0.0923, 0.392, 0.7787], ["N", 0.4222, 0.8833, 0.7855], ["N", 0.8045, 0.4922, 0.6933], ["B", 0.6324, 0.8926, 0.4953], ["B", 0.8452, 0.1292, 0.4811], ["Al", 0.2668, 0.9315, 0.6978], ["N", 0.2637, 0.0058, 0.5574], ["B", 0.4486, 0.495, 0.9009], ["N", 0.9086, 0.7461, 0.789], ["B", 0.8891, 0.9872, 0.7539], ["N", 0.6584, 0.7806, 0.9041], ["N", 0.6665, 0.7069, 0.9896], ["N", 0.1933, 0.8086, 0.5643], ["B", 0.8294, 0.579, 0.7241], ["N", 0.2292, 0.6286, 0.9433], ["Al", 0.2858, 0.1316, 0.5876], ["N", 0.5999, 0.7346, 0.6046], ["N", 0.8616, 0.3153, 0.6558], ["N", 0.4606, 0.9657, 0.9198], ["N", 0.5586, 0.1956, 0.8934], ["N", 0.4689, 0.1941, 0.9583], ["N", 0.7778, 0.4721, 0.6207], ["Al", 0.4199, 0.1515, 0.6725], ["Al", 0.7973, 0.7517, 0.8287], ["N", 0.4891, 0.9015, 0.6091], ["Al", 0.7032, 0.2498, 0.6522], ["N", 0.4228, 0.3713, 0.9101], ["N", 0.1068, 0.6637, 0.8882], ["Al", 0.9249, 0.3944, 0.7687], ["B", 0.7146, 0.9582, 0.5661], ["B", 0.3742, 0.4028, 0.4698], ["N", 0.5885, 0.8292, 0.6697], ["N", 0.7564, 0.222, 0.4756], ["N", 0.4112, 0.8728, 0.7106], ["Al", 0.3771, 0.6526, 0.9559], ["N", 0.324, 0.0802, 0.714], ["N", 0.6488, 0.2713, 0.7661], ["N", 0.8655, 0.4255, 0.4494], ["B", 0.1344, 0.5029, 0.7922]]}, "structure_after_r2scan": {"lattice_angstrom": [[11.782, 0.0, 0.0], [0.0, 11.782, 0.0], [0.0, 0.0, 35.043]], "sites_fractional": [["Ga", 0.0094, 0.0163, 0.4173], ["In", 0.2543, 0.2932, 0.4189], ["Ga", 0.9665, 0.4944, 0.4175], ["In", 0.2706, 0.7519, 0.4265], ["Ga", 0.479, 0.9732, 0.4301], ["In", 0.7812, 0.2626, 0.4186], ["Ga", 0.5071, 0.4958, 0.4182], ["In", 0.7751, 0.8036, 0.4224], ["As", 0.1015, 0.3844, 0.3755], ["As", 0.384, 0.1302, 0.3855], ["As", 0.112, 0.86, 0.3817], ["As", 0.3976, 0.6342, 0.3779], ["As", 0.6266, 0.3689, 0.3781], ["As", 0.8947, 0.1313, 0.373], ["As", 0.6068, 0.8842, 0.3804], ["As", 0.8767, 0.6417, 0.3798], ["Ga", 0.0059, 0.2553, 0.3325], ["In", 0.2512, 0.0013, 0.3408], ["Ga", 0.0012, 0.7509, 0.3356], ["In", 0.2549, 0.507, 0.3377], ["Ga", 0.4985, 0.2485, 0.3388], ["In", 0.7483, 0.0028, 0.3362], ["Ga", 0.5031, 0.7504, 0.3345], ["In", 0.7494, 0.5021, 0.3367], ["As", 0.1151, 0.125, 0.2942], ["As", 0.385, 0.375, 0.2942], ["As", 0.1151, 0.625, 0.2942], ["As", 0.385, 0.875, 0.2942], ["As", 0.6151, 0.125, 0.2942], ["As", 0.885, 0.375, 0.2942], ["As", 0.6151, 0.625, 0.2942], ["As", 0.885, 0.875, 0.2942], ["Ga", 0.0, 0.0, 0.2522], ["In", 0.25, 0.25, 0.2522], ["Ga", 0.0, 0.5, 0.2522], ["In", 0.25, 0.75, 0.2522], ["Ga", 0.5, 0.0, 0.2522], ["In", 0.75, 0.25, 0.2522], ["Ga", 0.5, 0.5, 0.2522], ["In", 0.75, 0.75, 0.2522], ["As", 0.1151, 0.375, 0.2101], ["As", 0.385, 0.125, 0.2101], ["As", 0.1151, 0.875, 0.2101], ["As", 0.385, 0.625, 0.2101], ["As", 0.6151, 0.375, 0.2101], ["As", 0.885, 0.125, 0.2101], ["As", 0.6151, 0.875, 0.2101], ["As", 0.885, 0.625, 0.2101], ["Ga", 0.0, 0.25, 0.1681], ["In", 0.25, 0.0, 0.1681], ["Ga", 0.0, 0.75, 0.1681], ["In", 0.25, 0.5, 0.1681], ["Ga", 0.5, 0.25, 0.1681], ["In", 0.75, 0.0, 0.1681], ["Ga", 0.5, 0.75, 0.1681], ["In", 0.75, 0.5, 0.1681], ["As", 0.1151, 0.125, 0.1261], ["As", 0.385, 0.375, 0.1261], ["As", 0.1151, 0.625, 0.1261], ["As", 0.385, 0.875, 0.1261], ["As", 0.6151, 0.125, 0.1261], ["As", 0.885, 0.375, 0.1261], ["As", 0.6151, 0.625, 0.1261], ["As", 0.885, 0.875, 0.1261], ["Ga", 0.0021, 0.9982, 0.0861], ["In", 0.2446, 0.2504, 0.0811], ["Ga", 0.0027, 0.4954, 0.0841], ["In", 0.2592, 0.7406, 0.0842], ["Ga", 0.4934, 0.0085, 0.087], ["In", 0.7531, 0.2512, 0.0818], ["Ga", 0.5026, 0.4948, 0.0837], ["In", 0.7527, 0.7455, 0.0828], ["As", 0.0912, 0.3617, 0.0384], ["As", 0.3699, 0.1026, 0.0432], ["As", 0.11, 0.8631, 0.0466], ["As", 0.3901, 0.615, 0.0398], ["As", 0.6155, 0.3743, 0.037], ["As", 0.8937, 0.1161, 0.0405], ["As", 0.6109, 0.8893, 0.047], ["As", 0.8727, 0.5964, 0.0422], ["Ga", 0.03, 0.1726, 0.9908], ["In", 0.2194, 0.9678, 0.9936], ["Ga", 0.9789, 0.7431, 0.0106], ["In", 0.2384, 0.4786, 0.002], ["Ga", 0.4734, 0.2516, 0.0061], ["In", 0.7465, 0.0003, 0.0012], ["Ga", 0.5218, 0.7521, 0.0051], ["In", 0.7175, 0.512, 0.9875], ["B", 0.5101, 0.5319, 0.752], ["N", 0.7796, 0.5185, 0.9334], ["Al", 0.5412, 0.4983, 0.6905], ["B", 0.1684, 0.5435, 0.9107], ["B", 0.7358, 0.2219, 0.7953], ["Al", 0.5138, 0.7588, 0.5651], ["Al", 0.5636, 0.1006, 0.8449], ["N", 0.855, 0.8677, 0.8441], ["B", 0.9538, 0.468, 0.5405], ["B", 0.5568, 0.3273, 0.7723], ["Al", 0.7046, 0.2008, 0.9069], ["N", 0.9011, 0.8892, 0.915], ["N", 0.9986, 0.9596, 0.521], ["N", 0.5432, 0.4158, 0.7412], ["B", 0.8809, 0.3784, 0.6306], ["B", 0.6229, 0.1128, 0.7731], ["Al", 0.6549, 0.6777, 0.6925], ["N", 0.4216, 0.0795, 0.6162], ["N", 0.2937, 0.6955, 0.8471], ["N", 0.2753, 0.6408, 0.4701], ["N", 0.1655, 0.16, 0.7487], ["Al", 0.7834, 0.3395, 0.497], ["B", 0.8897, 0.8208, 0.8818], ["B", 0.6075, 0.6864, 0.8739], ["N", 0.4054, 0.3862, 0.4323], ["B", 0.2412, 0.5649, 0.7134], ["N", 0.3322, 0.923, 0.4459], ["B", 0.8314, 0.4354, 0.9083], ["N", 0.2472, 0.3667, 0.4781], ["N", 0.479, 0.33, 0.8026], ["N", 0.5647, 0.1903, 0.6855], ["Al", 0.4836, 0.2986, 0.708], ["N", 0.4469, 0.4003, 0.6683], ["N", 0.1634, 0.8889, 0.7394], ["N", 0.783, 0.6541, 0.7177], ["Al", 0.1511, 0.7419, 0.9311], ["Al", 0.3086, 0.0034, 0.9022], ["N", 0.1077, 0.2773, 0.6703], ["N", 0.1791, 0.1377, 0.9841], ["Al", 0.9728, 0.845, 0.8074], ["Al", 0.5483, 0.8555, 0.886], ["Al", 0.4692, 0.9497, 0.5262], ["Al", 0.4192, 0.7209, 0.7448], ["N", 0.4111, 0.5227, 0.867], ["N", 0.1895, 0.8675, 0.654], ["Al", 0.137, 0.621, 0.5631], ["N", 0.0039, 0.0423, 0.6889], ["N", 0.7934, 0.0206, 0.5102], ["N", 0.6129, 0.2582, 0.607], ["Al", 0.9794, 0.2041, 0.6853], ["B", 0.9769, 0.6017, 0.8879], ["N", 0.1685, 0.1165, 0.623], ["N", 0.8932, 0.5107, 0.7578], ["B", 0.6259, 0.6608, 0.4693], ["B", 0.2837, 0.8498, 0.5518], ["Al", 0.8624, 0.9684, 0.6818], ["N", 0.2883, 0.6283, 0.7418], ["B", 0.6089, 0.5882, 0.6179], ["N", 0.4401, 0.367, 0.5052], ["Al", 0.1041, 0.9148, 0.5566], ["N", 0.3471, 0.3474, 0.9798], ["N", 0.6947, 0.1056, 0.8082], ["N", 0.8361, 0.9067, 0.6345], ["Al", 0.2915, 0.3589, 0.6764], ["N", 0.2081, 0.4914, 0.6879], ["N", 0.2942, 0.9693, 0.8504], ["B", 0.7479, 0.7583, 0.9838], ["B", 0.1504, 0.8364, 0.7719], ["N", 0.8382, 0.8305, 0.9824], ["N", 0.9599, 0.1396, 0.9419], ["Al", 0.0951, 0.9895, 0.6429], ["Al", 0.7871, 0.7576, 0.7541], ["B", 0.3799, 0.8585, 0.9415], ["Al", 0.6836, 0.3904, 0.5812], ["B", 0.4021, 0.2475, 0.8196], ["N", 0.0558, 0.5603, 0.8026], ["N", 0.0148, 0.2741, 0.8832], ["B", 0.4652, 0.9657, 0.6284], ["Al", 0.1275, 0.7749, 0.6183], ["N", 0.2508, 0.492, 0.797], ["Al", 0.5712, 0.8885, 0.7967], ["B", 0.8772, 0.9539, 0.5313], ["N", 0.4571, 0.508, 0.9405], ["Al", 0.5702, 0.6522, 0.8135], ["Al", 0.3032, 0.8326, 0.8238], ["Al", 0.85, 0.0383, 0.9204], ["B", 0.849, 0.3405, 0.6948], ["Al", 0.5643, 0.1133, 0.5903], ["B", 0.8992, 0.8936, 0.5999], ["B", 0.1662, 0.2281, 0.6383], ["B", 0.4938, 0.8603, 0.6838], ["N", 0.4272, 0.1228, 0.8181], ["N", 0.3078, 0.2404, 0.5611], ["N", 0.313, 0.1619, 0.9093], ["Al", 0.3393, 0.6531, 0.5177], ["Al", 0.4185, 0.9601, 0.745], ["Al", 0.4434, 0.2375, 0.5335], ["N", 0.5678, 0.4915, 0.5969], ["B", 0.9498, 0.5915, 0.7825], ["N", 0.6651, 0.7629, 0.7901], ["N", 0.8324, 0.8943, 0.564], ["Al", 0.076, 0.0243, 0.7377], ["N", 0.5825, 0.5581, 0.4637], ["N", 0.6784, 0.3967, 0.5293], ["Al", 0.2667, 0.3029, 0.8864], ["N", 0.7371, 0.0583, 0.6655], ["N", 0.6474, 0.5597, 0.6574], ["N", 0.4172, 0.7685, 0.9648], ["N", 0.9858, 0.5554, 0.5617], ["B", 0.0247, 0.0118, 0.4856], ["Al", 0.757, 0.6373, 0.9025], ["B", 0.3184, 0.5647, 0.7759], ["N", 0.811, 0.903, 0.7293], ["Al", 0.1495, 0.6495, 0.8345], ["N", 0.3365, 0.2444, 0.7087], ["N", 0.6021, 0.9475, 0.8469], ["B", 0.3093, 0.3281, 0.5914], ["N", 0.6182, 0.8715, 0.5386], ["B", 0.3953, 0.6451, 0.8595], ["Al", 0.7602, 0.9977, 0.8426], ["Al", 0.1832, 0.519, 0.4807], ["N", 0.6767, 0.0014, 0.5959], ["N", 0.0361, 0.5052, 0.4656], ["N", 0.5626, 0.9599, 0.4785], ["B", 0.9942, 0.2063, 0.9133], ["N", 0.3879, 0.4195, 0.5828], ["N", 0.0237, 0.8988, 0.6023], ["N", 0.1329, 0.8039, 0.8088], ["N", 0.9274, 0.3835, 0.5165], ["N", 0.893, 0.6921, 0.8807], ["Al", 0.2898, 0.3897, 0.5306], ["N", 0.6821, 0.6145, 0.8506], ["N", 0.7081, 0.0672, 0.9458], ["B", 0.7439, 0.9861, 0.6302], ["N", 0.6696, 0.7654, 0.4738], ["N", 0.0245, 0.7694, 0.9595], ["Al", 0.6497, 0.0818, 0.5025], ["B", 0.746, 0.4841, 0.6564], ["N", 0.8068, 0.1099, 0.8759], ["Al", 0.3741, 0.4332, 0.8239], ["B", 0.5609, 0.7871, 0.6293], ["N", 0.1586, 0.4238, 0.9002], ["Al", 0.5572, 0.4784, 0.5104], ["B", 0.4083, 0.3978, 0.9484], ["N", 0.3086, 0.2955, 0.8382], ["B", 0.2345, 0.9693, 0.4567], ["N", 0.9835, 0.4381, 0.624], ["N", 0.9477, 0.4798, 0.8921], ["N", 0.2549, 0.88, 0.9345], ["N", 0.4981, 0.9757, 0.6696], ["N", 0.0991, 0.617, 0.6161], ["B", 0.9516, 0.4273, 0.4775], ["N", 0.5293, 0.6188, 0.7239], ["N", 0.4497, 0.5743, 0.7864], ["N", 0.2274, 0.533, 0.5335], ["B", 0.3515, 0.0506, 0.8329], ["N", 0.9021, 0.2789, 0.724], ["B", 0.0098, 0.5411, 0.6031], ["Al", 0.1122, 0.4278, 0.6508], ["Al", 0.3013, 0.1981, 0.9616], ["Al", 0.6146, 0.0469, 0.6983], ["B", 0.2704, 0.1526, 0.7248], ["B", 0.1313, 0.2606, 0.7643], ["N", 0.2428, 0.3265, 0.6254], ["N", 0.4967, 0.7204, 0.8582], ["B", 0.041, 0.3967, 0.8911], ["Al", 0.5518, 0.0597, 0.9359], ["N", 0.3882, 0.8084, 0.5337], ["N", 0.7864, 0.3285, 0.8977], ["Al", 0.8645, 0.254, 0.8582], ["N", 0.9386, 0.0704, 0.4625], ["N", 0.5251, 0.1076, 0.5369], ["B", 0.4463, 0.2152, 0.9142], ["B", 0.9257, 0.8292, 0.9498], ["N", 0.9688, 0.9792, 0.7767], ["N", 0.1281, 0.0054, 0.4616], ["N", 0.833, 0.2818, 0.8071], ["N", 0.4719, 0.5898, 0.5415], ["Al", 0.4992, 0.3677, 0.6208], ["B", 0.4664, 0.5089, 0.5729], ["N", 0.5718, 0.0152, 0.7531], ["N", 0.0857, 0.3556, 0.7784], ["N", 0.4154, 0.8488, 0.7852], ["N", 0.8004, 0.4543, 0.6934], ["B", 0.6262, 0.8623, 0.4959], ["B", 0.8321, 0.0949, 0.4809], ["Al", 0.2612, 0.8929, 0.6971], ["N", 0.2587, 0.9705, 0.5547], ["B", 0.4429, 0.4664, 0.9005], ["N", 0.9022, 0.7097, 0.7897], ["B", 0.8841, 0.9507, 0.7533], ["N", 0.6509, 0.751, 0.9049], ["N", 0.6637, 0.6875, 0.9901], ["N", 0.1874, 0.7729, 0.5627], ["B", 0.8247, 0.5417, 0.7241], ["N", 0.2236, 0.5992, 0.9438], ["Al", 0.2812, 0.0934, 0.587], ["N", 0.5987, 0.698, 0.6043], ["N", 0.8561, 0.2768, 0.6556], ["N", 0.4543, 0.9392, 0.9199], ["N", 0.5517, 0.1652, 0.8932], ["N", 0.4643, 0.1701, 0.9587], ["N", 0.7776, 0.4367, 0.6204], ["Al", 0.4149, 0.1125, 0.6727], ["Al", 0.7902, 0.7181, 0.8289], ["N", 0.4816, 0.8616, 0.6093], ["Al", 0.6991, 0.2108, 0.6527], ["N", 0.4175, 0.3436, 0.9104], ["N", 0.0996, 0.634, 0.8892], ["Al", 0.9178, 0.357, 0.7685], ["B", 0.7084, 0.9201, 0.5662], ["B", 0.3702, 0.3751, 0.4705], ["N", 0.5831, 0.7913, 0.6697], ["N", 0.7469, 0.1891, 0.4753], ["N", 0.4057, 0.8345, 0.7102], ["Al", 0.3728, 0.6281, 0.9538], ["N", 0.3173, 0.0435, 0.7134], ["N", 0.6395, 0.235, 0.7662], ["N", 0.8603, 0.3981, 0.45], ["B", 0.1286, 0.4663, 0.7922]]}, "definitions": "The barrier for holes is the channel's valence edge less the insulator's, and that for electrons is the insulator's conduction edge less the channel's. By our own rule, the glass's valence edge passes over one filled level for every 20 anions, which in oxides usually puts it 0.2 to 0.7 eV under the highest, and with nitrogen can put it further. Its conduction edge passes over up to as many empty levels that are spread over fewer than ten atoms.", "notes_on_the_results": {"why_null": "Most of this design's stacks have no gap, so charge can cross their interfaces and pin the line-up. The mean barriers are left null, as are those of each stack with no gap."}, "run_times": ["r²SCAN and HSE06 on the channel's crystal in our DFT code (8 atoms): 279 s on 16 vCPUs (AMD EPYC).", "melt, quench and vibrations of the glass with PET-MAD, 6 runs (148 atoms): 2,502 to 3,909 s each on 4 vCPUs (AMD EPYC, Intel Xeon).", "r²SCAN relaxation of the glass in our DFT code, 6 runs (148 atoms): 142 to 265 s each on 16 vCPUs (AMD EPYC, Intel Xeon).", "levels of the glass in our DFT code, once with HSE06 and twice with dielectric-dependent PBE0, 6 runs (148 atoms): 156 to 377 s each on 16 vCPUs (AMD EPYC, Intel Xeon).", "melt and quench of the insulator on the channel with PET-MAD, 10 runs (308 atoms): 1,417 to 2,510 s each on 16 vCPUs (AMD EPYC).", "r²SCAN relaxation of the stack in our DFT code, 10 runs (308 atoms): 220 to 495 s each on 16 vCPUs (AMD EPYC, Intel Xeon)."]}